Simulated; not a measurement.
{"material": "amorphous SiO₂/largely crystalline HfO₂ with an oxide layer of 75% Cs and 25% Ga", "family": "dipole layers between amorphous silica and largely crystalline hafnia", "design": {"dopant": "Ga", "codopant": "Cs", "share": 75}, "added_cations_1e14_per_cm2": {"Cs": 5.44, "Ga": 1.81}, "method": "Learned potentials made this structure. NEP89 quenched the two films, and PET-MAD relaxed them, and then, with every mass set to 25 u, melted the middle of the stack at 5000 K, held it at 3200 K for 4.5 ps, cooled it to 1400 K in 9 ps and then to 100 K, and relaxed it. r²SCAN at 500 eV (PAW, Γ point, dipole correction) then relaxed it for up to 12 steps, towards 0.12 eV/Å. Atoms tagged 0 stayed where the potentials put them, and those tagged 2 moved as one body. The undoped stacks' and crystalline oxides' values were calculated beforehand in the DFT code, with the same PAW files. A threshold shift is the vacuum step of a blank, which is the same stack with a layer of HfO₂, less this stack's.", "check_against_measurements": "This method missed its check: for six elements, differences between mean shifts were 0.32 V off, where 0.25 was allowed and predicting no change gives 0.44. That supports a large change's direction, and not its size. The other quantities are unchecked. No measured shift was compared for Cs. No measured shift was compared for Ga.", "limits": "There is no silicon channel, gate metal or fixed charge, and the layer was put at the interface by hand. The potentials have no explicit long-range electrostatics. PET-MAD's energies favour large dipoles more than r²SCAN's do, so it probably exaggerates differences between layers. The slab's free faces can set its gap. The melt's height is fixed by an assumed volume for each oxide, which the added thickness mostly repeats.", "note": "This is one small glass. Its step scatters from glass to glass by 0.6 to 1.2 V, depending on the layer, so only the mean of many is a prediction. A state's shares are as the DFT code divides it among the atoms, and another division would give other shares.", "zero_of_the_shifts": "The blank only adds HfO₂ to HfO₂, which should shift nothing, yet its vacuum step lies 0.26 ± 0.05 V from that of the stack with no layer, for an unknown cause. So the zero of these shifts is unsure by about that much, and those from the blank were mostly more negative than the measured ones.", "threshold_shift_of_all_cells_V": {"mean": -1.679, "standard_error": 0.126, "cells": 123, "mean_from_the_stack_with_no_layer": -1.419}, "r2SCAN": {"vacuum_step_hafnia_less_silica_eV": -0.955, "slab_gap_eV": 3.75, "highest_filled_state_shares": {"O": 0.91, "Si": 0.03, "Hf": 0.01, "Cs": 0.04, "Ga": 0.0}, "lowest_empty_state_shares": {"O": 0.41, "Si": 0.0, "Hf": 0.59, "Cs": 0.01, "Ga": 0.0}, "threshold_shift_V": 0.181, "largest_force_left_eV_per_angstrom": 0.052, "dopants": {"Cs": {"effective_coordination_number": 5.16, "oxygen_bond_angstrom": 3.054, "share_of_its_oxygens_on_Si": 0.57, "share_of_its_oxygens_on_Hf": 0.38}, "Ga": {"effective_coordination_number": 3.98, "oxygen_bond_angstrom": 1.847, "share_of_its_oxygens_on_Si": 0.14, "share_of_its_oxygens_on_Hf": 0.71}}, "Si_O_Si_bridges": 46, "oxygens_on_one_Si": 4, "O_O_bonds": 0}, "structure_from_the_learned_potentials": {"cell_angstrom": [10.5, 10.5, 30.0], "elements": "O O O O O O Si O O O O Si O Si O O O O O O Si Si O O O Si O O Si Si O O Si O O O Si Si O O O Si O Si O Si O O O O O Si Si Si O O Si Si O Si O Si O Si O O O Si O O O Si O O O Hf O O O Hf Hf Hf O O O Hf Hf O O O O O O O O O O O Hf O O Hf O Hf O Hf O O Hf Hf O O Hf O O Hf Hf Hf O O O O O Hf Hf Hf O O O O O O Hf O O O Hf Hf O O Hf Hf O O Cs Cs O Cs Cs O O Ga O Ga O Cs Cs O", "tags": "10001101011011010100010001101011110100110100101110011000110110110010001012112222121121221212222111111221211221212112211222212111121221121112221211111111111111", "positions_angstrom": [[10.397, 5.24, 12.413], [0.661, 9.747, 8.172], [6.392, 0.08, 5.907], [7.056, 6.276, 7.797], [9.071, 1.11, 11.793], [6.542, 4.442, 9.622], [3.548, 4.322, 8.419], [0.766, 0.647, 13.237], [1.014, 5.761, 5.549], [2.302, 8.826, 10.412], [6.371, 8.078, 13.066], [2.032, 4.522, 5.848], [3.842, 6.939, 11.575], [6.438, 9.351, 9.924], [0.21, 8.219, 6.054], [8.552, 2.086, 9.45], [8.786, 9.761, 6.897], [3.586, 5.416, 9.573], [6.623, 9.384, 8.321], [3.448, 2.837, 9.066], [7.683, 5.137, 8.728], [5.051, 8.797, 13.826], [4.848, 4.446, 7.45], [6.923, 8.059, 5.972], [3.56, 4.6, 5.196], [10.322, 6.081, 9.521], [4.87, 4.39, 11.658], [0.083, 6.417, 7.96], [1.648, 10.024, 9.491], [8.781, 2.547, 7.921], [7.282, 8.141, 10.616], [2.39, 4.686, 11.87], [3.704, 8.524, 11.188], [4.003, 9.3, 12.595], [0.452, 0.403, 5.794], [0.634, 2.766, 11.685], [10.4, 6.648, 6.35], [6.131, 1.59, 6.474], [0.621, 4.708, 9.904], [8.843, 7.4, 12.593], [1.228, 3.154, 5.399], [0.84, 4.322, 11.472], [7.602, 1.926, 7.034], [0.953, 1.858, 6.36], [0.177, 7.163, 10.673], [5.069, 4.354, 5.843], [8.738, 5.802, 9.739], [4.893, 9.003, 10.199], [7.057, 2.852, 11.557], [2.431, 1.623, 6.97], [10.278, 2.245, 7.414], [0.243, 1.183, 11.865], [7.867, 1.588, 10.828], [3.51, 1.493, 8.162], [5.62, 2.829, 5.523], [5.017, 1.381, 7.628], [7.343, 7.302, 12.021], [6.443, 4.344, 11.235], [8.871, 6.285, 5.864], [3.665, 5.394, 11.18], [0.807, 0.477, 10.482], [7.275, 6.494, 6.205], [7.021, 5.696, 11.911], [10.405, 6.924, 12.318], [2.263, 4.556, 7.46], [8.531, 4.134, 7.79], [6.86, 0.324, 10.56], [10.399, 9.663, 6.726], [6.222, 5.468, 5.45], [3.064, 0.186, 8.971], [0.857, 7.591, 13.347], [7.186, 9.444, 6.786], [7.312, 4.883, 17.317], [4.009, 10.145, 24.792], [4.19, 8.913, 20.264], [9.224, 7.902, 20.572], [9.245, 2.498, 22.79], [7.505, 7.705, 24.746], [7.511, 10.147, 24.794], [5.756, 3.746, 24.374], [5.829, 2.404, 20.618], [7.508, 1.087, 23.269], [5.795, 2.335, 15.979], [7.223, 8.903, 20.137], [4.007, 2.452, 24.741], [0.483, 0.061, 19.631], [4.011, 6.332, 23.268], [9.258, 10.468, 22.98], [5.717, 6.196, 19.305], [4.006, 4.895, 24.8], [0.478, 6.672, 21.007], [2.251, 2.492, 22.789], [0.511, 4.892, 24.804], [9.253, 7.746, 22.788], [5.76, 10.469, 22.977], [7.587, 1.202, 21.082], [7.447, 3.801, 21.019], [9.314, 1.353, 19.094], [2.427, 2.609, 20.688], [7.57, 6.577, 21.156], [9.498, 4.094, 19.439], [5.761, 8.997, 24.366], [5.754, 2.495, 22.786], [3.765, 5.266, 19.294], [7.506, 4.897, 24.804], [9.084, 2.617, 20.706], [1.867, 4.227, 19.707], [0.501, 2.45, 24.744], [9.255, 3.747, 24.378], [5.736, 7.642, 20.699], [5.76, 5.216, 22.984], [3.968, 1.246, 21.118], [7.508, 6.335, 23.274], [3.885, 6.547, 21.147], [6.441, 3.25, 18.919], [2.262, 8.994, 24.367], [0.512, 6.329, 23.271], [7.676, 0.066, 19.024], [4.21, 3.709, 20.54], [2.267, 7.741, 22.782], [7.501, 2.454, 24.747], [4.015, 7.703, 24.74], [9.26, 5.22, 22.992], [2.209, 7.942, 20.586], [4.008, 1.083, 23.266], [0.437, 5.517, 18.9], [2.284, 6.673, 19.0], [9.101, 6.6, 19.041], [0.499, 1.612, 21.12], [0.517, 7.7, 24.738], [5.732, 0.775, 19.323], [2.26, 5.214, 22.981], [9.259, 8.998, 24.372], [2.19, 1.364, 19.13], [0.495, 9.216, 21.084], [0.509, 10.141, 24.797], [7.581, 5.084, 19.332], [3.808, 0.042, 19.086], [4.268, 4.577, 17.542], [2.256, 10.466, 22.978], [0.507, 1.082, 23.271], [2.257, 3.746, 24.374], [2.012, 9.358, 19.037], [5.761, 7.744, 22.782], [6.55, 7.476, 16.588], [9.367, 3.087, 16.276], [0.538, 5.186, 17.095], [2.505, 5.545, 15.029], [8.799, 9.879, 14.268], [4.244, 10.388, 17.206], [4.34, 7.796, 14.798], [5.859, 3.68, 17.192], [5.609, 10.17, 14.542], [5.692, 0.522, 16.247], [9.448, 9.343, 19.054], [1.941, 9.341, 15.372], [3.806, 1.782, 12.947], [7.254, 10.44, 17.121]]}, "structure_after_r2SCAN": {"cell_angstrom": [10.5, 10.5, 30.0], "elements": "O O O O O O Si O O O O Si O Si O O O O O O Si Si O O O Si O O Si Si O O Si O O O Si Si O O O Si O Si O Si O O O O O Si Si Si O O Si Si O Si O Si O Si O O O Si O O O Si O O O Hf O O O Hf Hf Hf O O O Hf Hf O O O O O O O O O O O Hf O O Hf O Hf O Hf O O Hf Hf O O Hf O O Hf Hf Hf O O O O O Hf Hf Hf O O O O O O Hf O O O Hf Hf O O Hf Hf O O Cs Cs O Cs Cs O O Ga O Ga O Cs Cs O", "tags": "10001101011011010100010001101011110100110100101110011000110110110010001012112222121121221212222111111221211221212112211222212111121221121112221211111111111111", "positions_angstrom": [[10.388, 5.208, 12.372], [0.661, 9.747, 8.172], [6.392, 0.08, 5.907], [7.056, 6.276, 7.797], [9.066, 1.067, 11.78], [6.54, 4.419, 9.602], [3.548, 4.322, 8.419], [0.751, 0.645, 13.24], [1.014, 5.761, 5.549], [2.303, 8.777, 10.353], [6.338, 7.97, 12.97], [2.032, 4.522, 5.848], [3.822, 6.892, 11.57], [6.436, 9.309, 9.919], [0.21, 8.219, 6.054], [8.55, 2.06, 9.442], [8.786, 9.761, 6.897], [3.589, 5.416, 9.566], [6.623, 9.384, 8.321], [3.448, 2.837, 9.066], [7.683, 5.137, 8.728], [5.029, 8.677, 13.746], [4.848, 4.446, 7.45], [6.923, 8.059, 5.972], [3.56, 4.6, 5.196], [10.322, 6.061, 9.511], [4.869, 4.347, 11.637], [0.083, 6.417, 7.96], [1.655, 10.008, 9.482], [8.781, 2.547, 7.921], [7.298, 8.082, 10.557], [2.384, 4.631, 11.841], [3.685, 8.471, 11.156], [3.952, 9.228, 12.567], [0.452, 0.403, 5.794], [0.588, 2.741, 11.656], [10.4, 6.648, 6.35], [6.131, 1.59, 6.474], [0.62, 4.685, 9.875], [8.834, 7.346, 12.558], [1.228, 3.154, 5.399], [0.834, 4.286, 11.44], [7.602, 1.926, 7.034], [0.953, 1.858, 6.36], [0.181, 7.146, 10.653], [5.069, 4.354, 5.843], [8.74, 5.788, 9.741], [4.895, 8.946, 10.188], [7.058, 2.806, 11.54], [2.431, 1.623, 6.97], [10.278, 2.245, 7.414], [0.236, 1.154, 11.857], [7.865, 1.541, 10.813], [3.51, 1.493, 8.162], [5.62, 2.829, 5.523], [5.017, 1.381, 7.628], [7.348, 7.233, 11.955], [6.439, 4.29, 11.211], [8.871, 6.285, 5.864], [3.662, 5.351, 11.172], [0.814, 0.439, 10.49], [7.275, 6.494, 6.205], [7.045, 5.622, 11.89], [10.397, 6.887, 12.286], [2.263, 4.556, 7.46], [8.531, 4.134, 7.79], [6.859, 0.275, 10.56], [10.399, 9.663, 6.726], [6.222, 5.468, 5.45], [3.064, 0.186, 8.971], [0.85, 7.558, 13.306], [7.186, 9.444, 6.786], [7.229, 4.566, 17.06], [3.901, 9.752, 24.506], [4.095, 8.523, 19.99], [9.118, 7.516, 20.295], [9.137, 2.106, 22.505], [7.397, 7.312, 24.461], [7.403, 9.755, 24.509], [5.648, 3.353, 24.089], [5.726, 2.043, 20.338], [7.4, 0.695, 22.984], [5.718, 2.08, 15.716], [7.126, 8.509, 19.873], [3.898, 2.059, 24.456], [0.385, -0.324, 19.362], [3.903, 5.939, 22.983], [9.15, 10.075, 22.695], [5.614, 5.816, 19.033], [3.898, 4.502, 24.514], [0.373, 6.281, 20.722], [2.143, 2.099, 22.504], [0.403, 4.499, 24.519], [9.145, 7.353, 22.503], [5.652, 10.076, 22.692], [7.5, 0.822, 20.803], [7.341, 3.412, 20.749], [9.227, 0.982, 18.822], [2.31, 2.238, 20.405], [7.472, 6.179, 20.87], [9.401, 3.736, 19.192], [5.653, 8.604, 24.081], [5.646, 2.103, 22.501], [3.657, 4.895, 19.023], [7.398, 4.504, 24.518], [8.993, 2.238, 20.425], [1.762, 3.857, 19.428], [0.393, 2.057, 24.459], [9.147, 3.354, 24.093], [5.634, 7.257, 20.416], [5.652, 4.824, 22.699], [3.847, 0.863, 20.832], [7.4, 5.942, 22.989], [3.774, 6.157, 20.863], [6.352, 2.886, 18.637], [2.154, 8.601, 24.082], [0.404, 5.936, 22.986], [7.589, -0.295, 18.814], [4.099, 3.317, 20.236], [2.159, 7.348, 22.497], [7.393, 2.061, 24.462], [3.907, 7.31, 24.454], [9.151, 4.827, 22.706], [2.112, 7.554, 20.303], [3.9, 0.69, 22.981], [0.328, 5.143, 18.615], [2.176, 6.3, 18.71], [9.001, 6.234, 18.757], [0.396, 1.221, 20.846], [0.408, 7.307, 24.453], [5.644, 0.394, 19.102], [2.152, 4.821, 22.696], [9.151, 8.606, 24.086], [2.084, 0.999, 18.854], [0.396, 8.828, 20.808], [0.401, 9.748, 24.512], [7.489, 4.714, 19.082], [3.712, -0.31, 18.863], [4.15, 4.238, 17.261], [2.148, 10.073, 22.693], [0.399, 0.689, 22.986], [2.149, 3.353, 24.089], [1.928, 8.988, 18.774], [5.653, 7.352, 22.497], [6.833, 7.166, 16.241], [9.241, 2.868, 15.784], [0.401, 4.842, 16.803], [2.496, 5.481, 14.966], [8.788, 9.785, 14.226], [4.165, 10.158, 16.984], [4.367, 7.676, 14.748], [5.766, 3.407, 16.936], [5.634, 10.049, 14.378], [5.644, 0.291, 16.092], [9.345, 8.964, 18.794], [1.9, 9.249, 15.29], [3.851, 1.737, 13.113], [7.19, 10.149, 16.907]]}, "run_times": ["melt and quench of 2 cells with the learned potential PET-MAD, 64 runs (158 atoms): 3,193 to 6,081 s each on 4 vCPUs (AMD EPYC).", "r²SCAN relaxation, 125 runs (158 atoms): 126 to 1,366 s each on 16 vCPUs (AMD EPYC, Intel Xeon).", "HSE06 single point, 4 runs (158 atoms): 643 to 978 s each on 16 vCPUs (AMD EPYC, Intel Xeon)."]}